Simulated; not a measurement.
{"formula": "Be2Sn2AsP3", "space_group": "C2", "property": "band gap", "method": {"name": "HSE06, without phonons or spin–orbit coupling, but for the values that name the coupling", "program": "dft", "known_error": "In our tests on 150 semiconductors to which it gave 1 to 4 eV, HSE06 missed the measured gap by 0.3 eV on average, and was up to about 1 eV too narrow in ionic ones."}, "notes": ["HSE06's band edges were sought on its k-mesh, at points where the ground state's bands lie at or near their edges, and where its own levels pointed to a narrower gap. So a place that symmetry doesn't fix is usually taken from those bands, and is only rough.", "The change that spin–orbit coupling makes to the gap is from HSE06 made self-consistent with it.", "Coordinates of k are in the reciprocal axes of the conventional cell."], "values": {"band_gap_eV": 1.48, "gap_type": "indirect", "valence_top_at": "Γ", "conduction_bottom_at": "near k = (0.63, 0, 0)", "least_direct_gap_eV": 1.61, "least_direct_gap_at": "Γ", "band_gap_with_spin_orbit_eV": 1.44, "least_direct_gap_with_spin_orbit_eV": 1.58}, "structure": {"cell": {"a": 12.241, "b": 5.459, "c": 5.458, "beta": 116.31}, "sites": [["Be", "4c", 0.1285, 0, 0.3872], ["Sn", "4c", 0.1259, 0.5118, 0.872], ["As", "2a", 0, 0.2, 0], ["P", "2b", 0, 0.808, 0.5], ["P", "4c", 0.2499, 0.2561, 0.7005]], "relaxed_in": "r²SCAN", "starting_structure": "a calculated one from the Open Quantum Materials Database"}, "ground_state": {"method": "r²SCAN", "program": "dft", "energy_above_hull_meV_per_atom": 6, "band_gap_eV": 1.07, "band_gap_with_spin_orbit_eV": 1.04, "magnetic_order": "none"}, "run_times": {"this_property": ["HSE06 single point with band energies, 2 runs (8 atoms): 20 s (24 k-points, bands at 1 k-point) and 2.3 min (5×5×5 k-mesh, bands at 4 k-points) on 16 vCPUs.", "HSE06+SOC single point with band energies (8 atoms, 24 k-points, bands at 1 k-point): 78 s on 16 vCPUs (AMD EPYC).", "Together these used 63 vCPU-minutes."]}}